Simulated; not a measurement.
{"formula": "Sr2Ni3AgSb4", "space_group": "P-4m2", "property": "electric field gradients and quadrupole couplings", "method": {"name": "r²SCAN", "program": "our DFT code", "known_error": "In our tests on 74 crystals, 83 quadrupole couplings of various elements lay typically 10% from the measured ones, and within 25% four times in five, though small ones can be far off."}, "notes": ["The gradients are for atoms at rest. Vzz is the tensor's principal value of largest size. A coupling is the size of eQVzz/h, for the isotope's tabulated quadrupole moment Q (Stone, IAEA, INDC(NDS)-0833, 2021). A site's number counts its element's sites in the structure's order.", "Spin–orbit coupling is left out, which can move the gradients at and beside Sb. In our tests it moved some heavy elements' by next to nothing, and Bi's in Bi₂Se₃ by over half."], "caution": "Some of these results are doubtful; see the notes after them.", "structure": {"cell": {"a": 4.565, "c": 10.47}, "sites": [["Sr", "2g", 0, 0.5, 0.2486], ["Ni", "1a", 0, 0, 0], ["Ni", "2g", 0, 0.5, 0.6149], ["Ag", "1b", 0.5, 0.5, 0], ["Sb", "1c", 0.5, 0.5, 0.5], ["Sb", "1d", 0, 0, 0.5], ["Sb", "2g", 0, 0.5, 0.8578]], "relaxed_in": "r²SCAN", "starting_structure": "a calculated one from the Alexandria database"}, "values": {"sites": {"Sr": {"Vzz_1e21_V_per_m2": 1.44, "asymmetry": 0.5, "isotope": "87Sr", "quadrupole_coupling_size_MHz": 10.7, "highest_NQR_line_MHz": 1.74}, "Ni1": {"Vzz_1e21_V_per_m2": 0.08, "asymmetry": 0.0, "isotope": "61Ni", "quadrupole_coupling_size_MHz": 0.321, "highest_NQR_line_MHz": 0.161}, "Ni2": {"Vzz_1e21_V_per_m2": -1.69, "asymmetry": 0.24, "isotope": "61Ni", "quadrupole_coupling_size_MHz": 6.63, "highest_NQR_line_MHz": 3.35}, "Ag": {"Vzz_1e21_V_per_m2": -0.6, "asymmetry": 0.0}, "Sb1": {"Vzz_1e21_V_per_m2": -19.7, "asymmetry": 0.0, "Vzz_axis": "along c", "isotope": "121Sb", "quadrupole_coupling_size_MHz": 258, "highest_NQR_line_MHz": 77.4}, "Sb2": {"Vzz_1e21_V_per_m2": -20.0, "asymmetry": 0.0, "Vzz_axis": "along c", "isotope": "121Sb", "quadrupole_coupling_size_MHz": 262, "highest_NQR_line_MHz": 78.7}, "Sb3": {"Vzz_1e21_V_per_m2": -1.02, "asymmetry": 0.72, "Vzz_axis": "at right angles to c", "isotope": "121Sb", "quadrupole_coupling_size_MHz": 13.5, "highest_NQR_line_MHz": 3.73}}}, "ground_state": {"method": "r²SCAN", "program": "our DFT code", "energy_above_hull_meV_per_atom": 56, "magnetic_order": "none"}, "notes_on_the_results": {"notes": ["At Sb3, a coarser mesh of k-points changes the gradient by 9%.", "By Löwdin's projections, Sb1's p orbital along the axis of Vzz holds 1.32 electrons, and the two across it 1.09 each on average; Sb2's p orbital along the axis of Vzz holds 1.32 electrons, and the two across it 1.09 each on average; Sb3's p orbital along the axis of Vzz holds 1.30 electrons, and the two across it 1.28 each on average. These counts move charge from anions to cations, so they compare only between sites with like neighbours, and to about 0.03 electron. In our tests such counts followed large changes of a gradient, but not always those of about 10%.", "The gradient at Ni1 and Ni2 is less sure than the known error says. In our repeats of gradients over 0.3 × 10²¹ V/m² that passed our other checks, our DFT code's and VASP's sizes differed by over a quarter at 17 of 48 sites of Ni and 12 of 44 of Ir, against 4% of all others.", "At Sr, Ni1, Ni2 and Ag, a coarser mesh of k-points may change the gradient by up to a quarter, or by 0.04 × 10²¹ V/m² where it is small."]}, "run_times": {"this_property": ["Our DFT code, r²SCAN single point with electric field gradients, 2 runs (10 atoms): 21 s (864 k-points) and 36 s (1,800 k-points) on 16 vCPUs (AMD EPYC).", "Our DFT code, r²SCAN single point (10 atoms, 384 k-points): 52 s on 4 vCPUs (AMD EPYC).", "Together these used 19 vCPU-minutes."]}}